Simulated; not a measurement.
{"formula": "YAl7N8", "space_group": "Cm", "property": "doping limits", "method": {"name": "r²SCAN supercells of the charged native defects, at one k-point, corrected for their size, and set against HSE06's band edges", "program": "VASP 6.6.1, with our DFT code for the band edges and the permittivity, and pydefect 0.10.1 for the correction", "known_error": "Where two crystals' limits differed by 0.75 eV or more, the one with the lower value had reached the higher measured carrier density in 26 of 26 p-type pairs, mostly against three oxides, and 36 of 47 n-type ones, and in wide gaps the limits can be too hopeful by 0.7 eV or more."}, "notes": ["The limits are from vacancies of Y, Al and N; interstitial Y, Al and N; the antisites N on Y, N on Al, Y on N and Al on N. Of the sites of Al and N, only three each were calculated. Net charges are in brackets, with any spin. With its electrons paired, each is taken at its usual charges, or, if it has none, at growing charges of both signs, up to one that is too great for it, and beyond 4 only as far as its ions' full charges lead. Unpaired electrons are tried where one of those states has a level for them. A listed state needn't be the defect's stable one anywhere in the gap, and at a high charge may include carriers that the host traps beside it. The supercell has 64 atoms, and its images lie 9.8 Å apart. There, at one mean-value k-point, away from Γ, VASP relaxed 171 defect structures with PBEsol, and then, with r²SCAN, each defect's best at each charge that it held. A relaxation stops, often at its first step in the second functional, once it is predicted to gain under 4 meV more in the first or 8 meV in the second, and that gain is counted. One that runs out of steps may have up to 50 meV left. The size correction (after Kumagai and Oba) uses a static permittivity of 8.8 to 10.2 by axis.", "A limit is the Fermi level at which the first of these native defects costs nothing, and says nothing of whether a dopant dissolves or is shallow.", "The remaining notes are on the crystal's structure and ground state.", "The gap in r²SCAN is typically 20 to 30% too narrow, by our tests."], "caution": "Some of these results are doubtful; see the notes after them.", "values": {"host_band_gap_eV": 4.53, "p_type_limit_above_valence_band_eV": 0.65, "n_type_limit_below_conduction_band_eV": -0.17, "growth_for_these_limits": "the best for each doping"}, "structure": {"cell": {"a": 10.182, "b": 6.377, "c": 7.505, "beta": 132.21}, "sites": [["Y", "2a", 0, 0, 0], ["Al", "2a", 0.0957, 0, 0.6747], ["Al", "2a", 0.5066, 0, 0.017], ["Al", "2a", 0.5782, 0, 0.6701], ["Al", "4b", 0.2526, 0.2555, 0.5069], ["Al", "4b", 0.3453, 0.2474, 0.1841], ["N", "2a", 0.219, 0, 0.0078], ["N", "2a", 0.285, 0, 0.6752], ["N", "2a", 0.7011, 0, 0.0124], ["N", "2a", 0.7467, 0, 0.6391], ["N", "4b", 0.0348, 0.2706, 0.1953], ["N", "4b", 0.4445, 0.2547, 0.5126]], "relaxed_in": "r²SCAN", "starting_structure": "an ordered model of a disordered alloy, made by putting other elements into a structure from the Materials Project or the Crystallography Open Database and relaxing it with the learned potential PET-OMat"}, "ground_state": {"method": "r²SCAN", "program": "our DFT code", "energy_above_hull_meV_per_atom": 152, "magnetic_order": "none"}, "notes_on_the_results": {"notes": ["Aligned by the mean electrostatic potential, HSE06's valence-band top lies 0.70 eV below r²SCAN's, and its conduction-band bottom 0.02 eV above r²SCAN's, whose gap is 3.80 eV with the supercell's settings. The chemical potentials are bounded by the crystal's competing phases, calculated in our DFT code with r²SCAN at 0 K, and by N₂ at 1000 K and 1 bar, with free energies from CODATA and the NIST-JANAF tables. Any lower form of its own formula is ignored. These energies put the crystal 152 meV per atom above its competing phases of other formulas, so it is taken as level with them, which narrows the chemical potentials' range or fixes them. No growth is in equilibrium with so unstable a crystal. Its own atoms' chemical potentials are on average 0.15 eV higher than those that are used, and one element's may be many times that, which could shift a limit either way.", "p-type limit: 0.65 eV, counted from the valence-band top into the gap. With the Fermi level there, the N vacancy (3+) costs nothing. This is with chemical potentials, counted from the elements at 0 K, of −2.89 eV for Y, −2.23 eV for Al and −1.03 eV for N, in equilibrium with N₂ gas at 1000 K and 1 bar, solid AlN from the Materials Project and solid YN from the Materials Project.", "In that growth, with the Fermi level at the valence-band top, the formation energies, in the order in which the donors would pin it, are −1.95 eV for the N vacancy (3+), −1.66 eV for interstitial Al (3+), −0.91 eV for the N vacancy (2+, spin 1/2), −1.25 eV for Al on N (4+), −1.40 eV for Y on N (5+, spin 1/2), −1.59 eV for Y on N (6+), −1.13 eV for Al on N (5+, spin 1/2), −0.34 eV for Al on N (6+), 0.29 eV for Y on N (4+), 0.58 eV for Al on N (3+, spin 1/2), 0.83 eV for interstitial Y (3+), 0.32 eV for the N vacancy (+), 1.18 eV for interstitial N (3+), 1.25 eV for Y on N (3+, spin 1/2), 1.23 eV for interstitial N (2+, spin 1/2), 2.01 eV for interstitial Al (2+, spin 1/2), 4.08 eV for N on Al (3+, spin 1/2), 2.72 eV for N on Y (2+), 2.96 eV for Al on N (2+), 3.45 eV for interstitial Y (2+, spin 1/2), 4.26 eV for Y on N (2+), 4.36 eV for N on Al (2+), 2.68 eV for interstitial N (+), 4.03 eV for N on Y (+, spin 1/2), 5.62 eV for N on Al (+, spin 1/2), 5.76 eV for Al on N (+, spin 1/2) and 7.77 eV for Y on N (+, spin 1/2). Where a defect costs more at a greater charge, by these energies it never takes that charge with the Fermi level in the gap. Around the N vacancy (3+), its 4 nearest Al (at first 1.96 to 2.00 Å away) move by 0.5 to 0.8 Å outwards.", "n-type limit: −0.17 eV, counted from the conduction-band bottom into the gap, and so inside the band. Only with the Fermi level there would the Al vacancy (3−) cost nothing. In a gap this wide, the error in that edge leaves it open whether n-type doping is hindered. This is with chemical potentials, counted from the elements at 0 K, of −1.02 eV for Y, −0.36 eV for Al and −2.90 eV for N, in equilibrium with solid AlN from the Materials Project, solid YN from the Materials Project and solid YAl₂ from the Materials Project.", "In that growth, with the Fermi level at the conduction-band bottom, the formation energies, in the order in which the acceptors would pin it, are 0.52 eV for the Al vacancy (3−), 0.70 eV for the Y vacancy (3−), 0.94 eV for the N vacancy (2−, spin 1/2), 1.58 eV for the N vacancy (3−), 0.98 eV for the N vacancy (−), 6.11 eV for N on Al (6−), 3.35 eV for interstitial N (3−), 2.25 eV for the Y vacancy (2−, spin 1/2), 6.09 eV for N on Al (5−, spin 1/2), 2.60 eV for the Al vacancy (2−, spin 1/2), 5.68 eV for N on Al (4−), 4.35 eV for Al on N (3−, spin 1/2), 5.88 eV for Al on N (4−), 7.62 eV for Al on N (5−, spin 1/2), 6.43 eV for N on Y (4−), 3.23 eV for Al on N (2−), 5.96 eV for N on Y (3−, spin 1/2), 6.09 eV for N on Al (3−, spin 1/2), 8.59 eV for Y on N (4−), 4.46 eV for interstitial N (2−, spin 1/2), 7.79 eV for Y on N (3−, spin 1/2), 3.66 eV for interstitial N (−), 7.46 eV for N on Al (2−), 7.56 eV for Y on N (2−), 7.68 eV for N on Y (2−), 4.10 eV for Al on N (−, spin 1/2), 7.90 eV for Y on N (−, spin 1/2), 8.32 eV for N on Al (−, spin 1/2) and 8.48 eV for N on Y (−, spin 1/2). Where a defect costs more at a greater charge, by these energies it never takes that charge with the Fermi level in the gap. Around the Al vacancy (3−), its 4 nearest N (at first 1.88 to 1.97 Å away) move by 0.2 to 0.7 Å outwards.", "HSE06 often falls short in a gap this wide. DD-RSH-CAM, a hybrid whose exact exchange follows the crystal's screening in r²SCAN, puts the band edges 5.2 eV apart, by our DFT code and without spin–orbit coupling. With its edges in place of HSE06's, the same defects would give a p-type limit of 1.19 eV and an n-type limit of −0.02 eV. In our tests on four oxides and nitrides, published n-type limits lay within about 0.2 eV of DD-RSH-CAM's, and three p-type ones between the two hybrids'.", "N on Y (4+), N on Y (3+) and N on Al (4+) are left out, since each doesn't hold that charge here, and takes electrons from the valence band or from distant atoms. N on Y (6−), N on Y (5−) and Y on N (5−) are left out, since each doesn't hold that charge here, and gives electrons to the conduction band or to distant atoms. Whether a defect holds a charge was tested only in PBEsol or r²SCAN, so a state that is left out might be held with the Fermi level between r²SCAN's band edge and HSE06's. The p-type limit lies beyond r²SCAN's own band edge, so such a state could pin the Fermi level sooner."]}, "run_times": {"this_property": ["Our DFT code, r²SCAN single point (16 atoms, 45 k-points): 6 s on 4 vCPUs (AMD EPYC).", "Our DFT code, HSE06 single point with band energies (16 atoms, 3×3×3 k-mesh, bands at 1 k-point): 25 s on 16 vCPUs (AMD EPYC).", "Our DFT code, r²SCAN single point with band energies (16 atoms, 108 k-points, bands at 4 k-points): 12 s on 4 vCPUs (AMD EPYC).", "Our DFT code, r²SCAN DFPT Γ-point phonons, permittivity and Born charges with their ground state (16 atoms, 45 k-points, 45-point k-mesh for the density and further k-points of its own for the field's response): 26 s on 16 vCPUs (AMD EPYC).", "pydefect, finite-size charge corrections, 227 runs: 2 to 3 s each on 4 vCPUs (AMD EPYC), summing to 8.7 min.", "Our DFT code, r²SCAN DFPT permittivity and Born charges with their ground state (16 atoms, 45 k-points, 45-point k-mesh for the density and further k-points of its own for the field's response): 12 s on 16 vCPUs (AMD EPYC).", "Our DFT code, RPA@r²SCAN dielectric matrix at one q-point with its ground state (16 atoms, 3 k-points, 753 empty bands, 150 eV screening cutoff): 13 s on 16 vCPUs (AMD EPYC).", "Our DFT code, DD-RSH-CAM single point (16 atoms, 3×3×3 k-mesh): 17 s on 16 vCPUs (AMD EPYC).", "Our DFT code, DD-RSH-CAM's screened stand-in single point with band energies (16 atoms, 3×3×3 k-mesh, bands at 1 k-point): 25 s on 16 vCPUs (AMD EPYC).", "Its runs, timed or not, include those on the perfect crystal, and any on an element, but not those behind its hull of competing phases."]}}